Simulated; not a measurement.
{"formula": "YPd5As", "space_group": "P4/mmm", "property": "orbital make-up of the electronic states", "method": {"name": "r²SCAN, with Löwdin's projections of the states", "program": "our DFT code", "known_error": "In our tests on 61 crystals, our DFT code and VASP agreed within 0.05 eV on a centre and 1 point on a share nine times in ten, but another choice of orbitals often changes a share by 10 to 60% of itself, and typically moves a centre by 0.1 eV, or by 0.3 for an early metal's d and 0.7 for a metal's p."}, "notes": ["Our DFT code projects the states on free atoms' orbitals, made orthogonal by Löwdin's method, and our own script averages over energy, so counts and shares are approximate.", "A shell's centre is the mean energy of the middle 80% of its filled states, over all its element's atoms, and its marks are the means around their 10% and 90% points. Its count includes its share of the bonds, so a formally empty shell has one too.", "Energies are from the Fermi level, and states are counted down to −12 eV, or −17 for Y 4d, As 4s and As 4p. A shell may have gaps between its marks, so its centre is a mean and needn't be a level. Weight in a distant band can pull a mark far out, and the centre too.", "Densities of states are of both spins, and are converged to about 5%, except beside narrow peaks and in dips. Those at the Fermi level are averaged over about 0.1 eV, so beside a steep edge they take in its tail.", "The rest of the states lies in shells that aren't named, such as most elements' outer s, or in no orbital, as between the atoms. Most metals' empty p shells aren't projected on, so their neighbours' counts and shares take in part of that weight.", "The d shell of Y is wide enough to take in part of the neighbours' states, so its weight in the filled states and at the Fermi level can be too high."], "values": {"filled_shells": {"Y 4d": {"electrons_per_atom": 1.9, "centre_eV": -3.18, "lower_mark_eV": -4.9, "upper_mark_eV": -1.1}, "Pd 4d": {"electrons_per_atom": 9.3, "centre_eV": -3.27, "lower_mark_eV": -4.9, "upper_mark_eV": -1.8}, "As 4s": {"electrons_per_atom": 1.6, "centre_eV": -12.4, "lower_mark_eV": -13.0, "upper_mark_eV": -5.3}, "As 4p": {"electrons_per_atom": 3.5, "centre_eV": -4.99, "lower_mark_eV": -6.5, "upper_mark_eV": -1.2}}, "states_at_the_fermi_level_per_eV_per_atom": 0.3, "mean_states_per_eV_per_atom_in_ranges_from_the_fermi_level": {"−1.5 to 0 eV": 0.4, "−0.3 to 0 eV": 0.27, "0 to 0.3 eV": 0.32, "0 to 1.5 eV": 0.34}, "shares_at_the_fermi_level_percent": {"Pd 4d": 42, "As 4p": 22, "Y 4d": 8, "As 4s": 3, "the rest": 26}, "states_at_the_fermi_level_per_eV_per_atom_of_its_element": {"Y 4d": 0.16, "Pd 4d": 0.18, "As 4s": 0.053, "As 4p": 0.46}}, "structure": {"cell": {"a": 4.08, "c": 7.109}, "sites": [["Y", "1a", 0, 0, 0], ["Pd", "1c", 0.5, 0.5, 0], ["Pd", "4i", 0, 0.5, 0.2924], ["As", "1d", 0.5, 0.5, 0.5]], "relaxed_in": "r²SCAN", "starting_structure": "a calculated one from the Alexandria database"}, "ground_state": {"method": "r²SCAN", "program": "our DFT code", "energy_above_hull_meV_per_atom": 0, "magnetic_order": "none"}, "notes_on_the_results": {"notes": ["Within 1.5 eV of the Fermi level the density of states, per eV and atom and averaged over about 0.1 eV, is highest (1.13) at the lower end of that range. Within 1.5 eV of the Fermi level it is lowest (0.17) at −0.65 eV."]}, "run_times": {"this_property": ["Our DFT code, r²SCAN single point with density of states (7 atoms, 405 k-points, 2,560-point k-mesh for the density of states): 43 s on 4 vCPUs (AMD EPYC)."]}}